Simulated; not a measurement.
{"formula": "Rb2SeO4", "space_group": "Pnma", "property": "refractive index and optical absorption", "method": {"name": "r²SCAN by independent particles, moved to HSE06's gap, without excitons, local fields, phonons or spin–orbit coupling", "program": "dft", "known_error": "In our tests on 54 crystals with direct gaps over 1.2 eV, it missed the refractive index measured below the gap by 3% on average, while Abbe numbers were about a quarter too high, and absorption near the edge was often only half the measured."}, "notes": ["The remaining notes are on the crystal's structure and ground state.", "The gap in r²SCAN is typically 20 to 30% too narrow, by our tests."], "caution": "The crystal's structure or ground state is in some doubt; see the notes after the results.", "structure": {"cell": {"a": 7.99, "b": 6.145, "c": 10.8}, "sites": [["Rb", "4c", 0.0107, 0.25, 0.2038], ["Rb", "4c", 0.3304, 0.25, 0.9111], ["Se", "4c", 0.2702, 0.25, 0.5791], ["O", "4c", 0.2001, 0.25, 0.435], ["O", "4c", 0.4759, 0.25, 0.5826], ["O", "8d", 0.1979, 0.0308, 0.6494]], "relaxed_in": "r²SCAN", "starting_structure": "a measured one from the Crystallography Open Database"}, "values": {"refractive_index_at_long_wavelengths": 1.6, "electronic_permittivity": 2.57, "refractive_index_at_589_nm": 1.62, "refractive_index_at_589_nm_by_polarisation": {"along a": 1.62, "along b": 1.61, "along c": 1.61}, "birefringence_at_long_wavelengths": 0.011, "birefringence_at_589_nm": 0.011, "abbe_number": 61, "onset_of_direct_absorption_at_1_per_μm_eV": 6.89, "onset_above_band_gap_eV": 0.92, "onset_of_direct_absorption_at_10_per_μm_eV": 7.22, "direct_absorption_at_589_nm_per_μm": 0, "efficiency_of_an_ideal_solar_cell_0.5_μm_thick_by_direct_absorption_percent": 0.0}, "measured": ["Measured: refractive index 1.5537 (at 589 nm, middle principal value, 298 K).", "Measured: refractive index 1.5582 (at 589 nm, greatest principal value, 298 K).", "Measured: refractive index 1.5515 (orthorhombic, single crystal, at 589 nm, least principal value).", "Measured: refractive index 1.5582 (orthorhombic, single crystal, at 589 nm, greatest principal value).", "Measured: refractive index 1.5515 (at 589 nm, least principal value, 298 K)."], "ground_state": {"method": "r²SCAN", "program": "dft", "energy_above_hull_meV_per_atom": 0, "magnetic_order": "none"}, "notes_on_the_results": {"notes": ["Every transition is moved up by 1.21 eV, which makes the least direct gap 5.97 eV, as in HSE06. That is also its band gap.", "The transition across r²SCAN's least direct gap, at Γ, is forbidden or nearly so: its Kane energy 2|p|²/m is under 0.01 eV. The first transition at that point whose mean Kane energy is 1 eV or more lies 0.94 eV higher.", "Direct absorption that is under 1 per μm, but can still matter in a thick piece, begins at the least direct gap of 5.97 eV.", "Some polarisation reaches 1 per μm at 6.87 eV, and at 6.97 eV all of them do, a spread of 0.10 eV. By axis, it is first reached at 6.97 eV along a, 6.87 eV along b and 6.91 eV along c.", "Up to 13 eV, the mean ε₂, smoothed, has peaks of 3.8 at 8.5 eV, 3.1 at 9.5 eV and 3.6 at 12.0 eV.", "The onsets share the error of HSE06's gap. In our tests on crystals other than halides to which it gave 4 to 6 eV, HSE06 missed 14 measured band gaps by 0.4 eV on average, nearly always too narrow, and 28 edges of absorption by as much, either way.", "The remaining notes are on the crystal's structure and ground state.", "Learned potentials relaxed some other structures of this formula and put them higher, and DFT didn't calculate them, so one may still be lower."]}, "run_times": {"this_property": ["HSE06 single point with band energies (28 atoms, 12 k-points, bands at 7 k-points): 30 s on 16 vCPUs (AMD EPYC).", "r²SCAN single point with independent-particle optics, 2 runs (28 atoms, 36 k-points): 42 s (1 k-point for the optics, 62 empty bands) and 13 min (104 empty bands) on 4 vCPUs (AMD EPYC).", "Together these used 63 vCPU-minutes."]}}